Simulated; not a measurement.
{"formula": "Sr2Cr(CO3)F5", "space_group": "P2_1/c", "property": "effective masses", "method": {"name": "r²SCAN+U without spin–orbit coupling or phonons, as the bare bands' conductivity masses, averaged over each edge's carriers at 300 K", "program": "The DFT code and BoltzTraP2 26.3.1"}, "notes": ["A carrier's mass is the harmonic mean over directions.", "The distance to the next band is the least at one k-point, among the states within 0.1 eV of the edge.", "A density-of-states mass is that of one band with both spins which would hold as many carriers.", "The moments are held in their order, which a real crystal may have lost at 300 K. Another order, even of nearly the same energy, can halve or double a heavy mass.", "Values are capped at 50 mₑ. A heavier mass is only rough, and the interpolation's noise can make it far too light.", "These masses can depend strongly on the U, and with the same U two codes differed by a quarter in one of our tests. Real carriers in such a crystal may hop as small polarons, which are left out.", "Coordinates of k are in the reciprocal axes of the conventional cell.", "The remaining notes are on the crystal's structure and ground state.", "In our tests on five chlorides and bromides, the gap in r²SCAN with a U was up to 1.5 eV too narrow. We have tested no fluoride, whose gap may be several eV too narrow.", "r²SCAN+U can choose the wrong magnetic order, or give one to a crystal that really has none."], "caution": "Some of these results are doubtful; see the notes after them.", "structure": {"cell": {"a": 5.518, "b": 8.792, "c": 13.646, "beta": 105.71}, "sites": [["Sr", "4e", 0.1918, 0.1076, 0.4033], ["Sr", "4e", 0.1925, 0.6407, 0.4124], ["Cr", "4e", 0.3044, 0.6293, 0.6691], ["C", "4e", 0.3197, 0.1251, 0.6378], ["O", "4e", 0.0875, 0.1213, 0.5843], ["O", "4e", 0.3648, 0.1303, 0.7354], ["O", "4e", 0.4953, 0.1237, 0.5926], ["F", "4e", 0.0226, 0.1289, 0.9331], ["F", "4e", 0.1688, 0.7163, 0.236], ["F", "4e", 0.1745, 0.035, 0.2289], ["F", "4e", 0.3921, 0.7162, 0.085], ["F", "4e", 0.4146, 0.0128, 0.0846]], "relaxed_in": "r²SCAN+U (U = 1 eV on Cr)", "starting_structure": "a calculated one from the Materials Project"}, "values": {"electron_mass_mₑ": 32, "electron_masses_by_direction_mₑ": {"at 12° from c": 23, "along b": 36, "at 12° from the normal to the bc plane": 47}, "electron_density_of_states_mass_mₑ": 14, "effective_density_of_conduction_states_at_300_K_per_cm3": 1.3e+21, "conduction_bottom_at": "near k = (0.5, 0.39, 0)", "distance_to_the_next_conduction_band_of_its_spin_eV": 0.0, "distance_to_the_conduction_bottom_of_the_other_spin_eV": 0.68, "hole_mass_mₑ": 48, "hole_masses_by_direction_mₑ": {"at 20° from [101]": 26, "along b": "over 50", "at 27° from [10−1]": "over 50"}, "hole_density_of_states_mass_mₑ": 15, "effective_density_of_valence_states_at_300_K_per_cm3": 1.5e+21, "valence_top_at": "near k = (0.21, 0, −0.3)", "distance_to_the_next_valence_band_of_its_spin_eV": 0.0, "distance_to_the_valence_top_of_the_other_spin_eV": 0.27}, "ground_state": {"method": "r²SCAN+U", "program": "dft", "energy_above_hull_meV_per_atom": 0, "magnetic_order": "ferromagnetic", "kind_of_order_is_decided_in_this_method": false}, "notes_on_the_results": {"notes": ["Holes, whose edge lies at a point near k = (0.21, 0, −0.3): 25.7 mₑ at 20° from [101], 58 along b and 180 at 27° from [10−1], with a harmonic mean of 48.5. Their density-of-states mass, that of one band with both spins which would hold as many carriers as all their valleys do, is 15.2 mₑ. At the edge's own wavevector, the next band of its spin lies 0.05 eV lower. Among the states within 0.1 eV of the edge, that vertical distance falls to zero. The other spin's edge lies about 0.27 eV lower.", "The interpolation failed our checks on a uniform k-mesh of 84 points, so these masses are from one of 240, with any finer points near the band edges.", "The remaining notes are on the crystal's structure and ground state.", "The magnetic order is undecided, since the lowest states are too close to rank with confidence.", "The gap depends on the order: in r²SCAN+U and on the same k-points, another state, with opposed spins and no net moment, has a gap that is 0.08 eV wider."], "on_the_method": {"known_error": "We have no test on magnets or on bands as narrow as its electrons' and holes', whose masses depend strongly on the functional and the U, and whose real carriers often hop as small polarons."}}, "run_times": {"this_property": ["r²SCAN+U single point with band energies, 17 runs (48 atoms, 72 k-points, spin-polarised): from 44 s (bands at 2 k-points) to 3.8 min (bands at 160 k-points) on 16 vCPUs, summing to 47 min.", "BoltzTraP2, band interpolation and Boltzmann transport, 2 runs (48 atoms, 26 bands): 7 s (119 irreducible k-points) and 14 s (774 irreducible k-points) on 4 vCPUs (AMD EPYC).", "Together these used 13 vCPU-hours."]}}